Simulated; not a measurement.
{"formula": "Pb2B2O5", "space_group": "P1", "property": "point defect", "of": {"defect": "Ge on B's site", "site": ["B", "1a", 0.2023, 0.3453, 0.0069]}, "method": {"name": "HSE06 supercell at one k-point, with the atoms held where r²SCAN left them after a search in PBEsol, and corrected for its size", "program": "VASP 6.6.1, with our DFT code for the band gap and the permittivities, and pydefect 0.10.1 for the correction"}, "notes": ["Only the nearest neighbours are listed, so longer bonds may be left out.", "In such a compound of Pb, HSE06's gap may be too wide as well as too narrow, and the levels' depths err with it.", "The remaining notes are on the crystal's structure and ground state.", "The gap in r²SCAN is typically 20 to 30% too narrow, by our tests.", "With spin–orbit coupling a gap in r²SCAN is usually too narrow, so it needn't be nearer the real one than the gap without."], "caution": "Some of these results are doubtful; see the notes after them.", "structure": {"cell": {"a": 6.999, "b": 7.243, "c": 7.843, "alpha": 76.39, "beta": 76.63, "gamma": 73.66}, "sites": [["Pb", "1a", 0, 0, 0], ["Pb", "1a", 0.0168, 0.0841, 0.4871], ["Pb", "1a", 0.1926, 0.5564, 0.328], ["Pb", "1a", 0.566, 0.9541, 0.8559], ["Pb", "1a", 0.6642, 0.4707, 0.6621], ["Pb", "1a", 0.7514, 0.4872, 0.1711], ["B", "1a", 0.0431, 0.6396, 0.7983], ["B", "1a", 0.1895, 0.3099, 0.6991], ["B", "1a", 0.2023, 0.3453, 0.0069], ["B", "1a", 0.4906, 0.8596, 0.3942], ["B", "1a", 0.5234, 0.1634, 0.1583], ["B", "1a", 0.53, 0.1572, 0.4825], ["O", "1a", 0.0334, 0.2586, 0.0983], ["O", "1a", 0.0455, 0.1889, 0.7305], ["O", "1a", 0.0782, 0.5215, 0.6735], ["O", "1a", 0.117, 0.562, 0.9557], ["O", "1a", 0.305, 0.266, 0.8427], ["O", "1a", 0.3255, 0.2877, 0.5236], ["O", "1a", 0.3445, 0.3235, 0.1262], ["O", "1a", 0.4699, 0.9702, 0.2272], ["O", "1a", 0.4866, 0.6675, 0.4335], ["O", "1a", 0.5153, 0.9504, 0.5223], ["O", "1a", 0.614, 0.2102, 0.2933], ["O", "1a", 0.6627, 0.1712, 0.5965], ["O", "1a", 0.6709, 0.1463, 0.9938], ["O", "1a", 0.9023, 0.4318, 0.407], ["O", "1a", 0.9314, 0.8271, 0.7695]], "relaxed_in": "r²SCAN", "starting_structure": "a calculated one from the Materials Project"}, "values": {"host_band_gap_eV": 3.76, "stable_charges": null, "transition_levels": [{"charges": "+1/-1", "above_valence_band_eV": null, "below_conduction_band_eV": null}]}, "ground_state": {"method": "r²SCAN", "program": "our DFT code", "energy_above_hull_meV_per_atom": 0, "magnetic_order": "none"}, "notes_on_the_results": {"notes": ["Charges from +1 to −1 were calculated, in a supercell of 108 atoms whose images lie 11.7 Å apart. There, at one mean-value k-point, away from Γ, VASP relaxed 13 defect structures with PBEsol, and then, with r²SCAN, the best at each charge that the defect held. A relaxation stops, often at its first step in the second functional, once it is predicted to gain under 4 meV more in the first or 8 meV in the second, and that gain is counted. One that runs out of steps may have up to 50 meV left. The size correction (after Kumagai and Oba) uses a static permittivity of 10.8 to 16.0 by axis. Of three sites it is on the one that is lowest at a charge of +1, by 0.32 and 1.25 eV in PBEsol. Its other charges were started only there, and on another site its levels may differ. Of the six sites that B has, only three were calculated.", "VASP then ran HSE06 on three of the defect's structures and on the perfect cell, with the atoms held. Those are the states that were stable in r²SCAN or might become so, and the hybrid hasn't tested any other charge. The valence-band top is the perfect cell's highest level, moved by r²SCAN's step from its k-point to the true top, and the gap of 3.8 eV is HSE06's by our DFT code. These values leave out spin–orbit coupling, which narrows the ground state's gap by 0.14 eV.", "As the Fermi level rises through the gap, the defect's charge seems to go from +1 to −1. (+1/−1) isn't settled: at a charge of 0, the study in r²SCAN, with self-interaction taken out, traps its electron, and the hybrid binds it less than that study does, and by under 0.6 eV if at all, on a structure from that study. Whatever that state's energy, the charges +1 and −1 cross 3.43 eV above the valence-band top and 0.33 eV below the conduction-band bottom, so the donor level is at least that deep. The charge of −1 may not be stable at all, since the state at a charge of 0 may lie lower.", "Counting from the valence-band top, the study from r²SCAN's energies, in the same gap, has (+1/0) at 3.25 eV; (0/−1) unsettled at 3.51 eV. That study's energy at a charge of 0 isn't plain r²SCAN's, whose self-interaction tends to spread a carrier. The trapped electron's energy is taken from its orbital, as calculated in the same structure without that carrier. Not all of that study's levels are settled.", "At a charge of +1, it has 4 O at 1.74 to 1.78 Å, where B had 4 O at 1.46 to 1.51 Å. At a charge of −1, it has 4 O at 1.74 to 1.78 Å, where B had 4 O at 1.46 to 1.51 Å.", "With self-interaction taken out, the study in r²SCAN traps an electron 0.51 eV from the conduction-band bottom, at a charge of 0. Methods can differ by half an eV or more on such a carrier, even on one structure.", "These further numbers aren't settled. A state at a charge of 0 isn't counted, since a carrier is bound less than in r²SCAN with its self-interaction taken out. If it is counted, then by HSE06's own states, at +1, 0 and −1, the metastable (+1/0) lies 0.23 eV below the conduction-band bottom."], "on_the_method": {"known_error": "Twenty donors' levels were 0.13 eV from measured ones on average, but the eight deeper than 0.1 eV were 0.3 off and the worst 1.2."}}, "run_times": {"this_property": ["Our DFT code, r²SCAN single point (27 atoms, 36 k-points): 12 s on 16 vCPUs (AMD EPYC).", "Our DFT code, HSE06 single point with band energies (27 atoms, 18 k-points, bands at 4 k-points): 3.3 min on 16 vCPUs (AMD EPYC).", "Our DFT code, r²SCAN single point with band energies (27 atoms, 60 k-points, bands at 4 k-points): 17 s on 16 vCPUs (AMD EPYC).", "Our DFT code, r²SCAN DFPT Γ-point phonons, permittivity and Born charges with their ground state (27 atoms, 36 k-points, further k-points of its own for the field's response): 1.8 min on 16 vCPUs (AMD EPYC).", "pydefect, finite-size charge corrections, 23 runs: 2 to 6 s each on 4 vCPUs, summing to 70 s.", "Its runs, timed or not, include those on the perfect crystal, and the semilocal search for the defect's structures."]}}